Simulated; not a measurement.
{"formula": "CsPb2Br5", "space_group": "I4/mcm", "property": "the bulk modulus, at the volume where the RPA's energy is least", "method": {"name": "the RPA on the bulk modulus, starting from the crystal as relaxed in r²SCAN+rVV10", "program": "VASP 6.6.1; our DFT code", "by_quantity": ["bulk modulus: RPA; Reuss's bound; only a stand-in for this quantity"], "in_general": "Exact exchange plus correlation in the random-phase approximation (RPA), on r²SCAN's orbitals (usually PBEsol's with Na), at five volumes, without vibrations. The ground state's method gives the curve's shape. Against measurements listed by Goldzak et al. (2022) and Levämäki et al. (2014), it missed on average by 2% for seven simple insulators, 4% for ten nonmagnetic transition metals and 7% for five soft metals. r²SCAN missed by 3, 8 and 6%. VASP gives the exchange and correlation energies, or our DFT code for a soft metal, and the other repeats them only in a separate check. Our own scripts choose the cells, combine and extrapolate the runs, and fit the curve.", "caveats": ["The error is judged from the energies' scatter and their changes with the settings, and from the error of the volume, on which a modulus depends steeply. It leaves out the RPA's own error."]}, "notes": ["The exact exchange has a correction for the frozen outer core of Pb, from separate runs with and without those shells in the valence.", "The error is judged from the energies' scatter and their changes with the settings, and from the error of the volume, on which a modulus depends steeply. It leaves out the RPA's own error. The calculations went as far as 16 k-points, with reduced cutoffs on the finest mesh."], "values": {"bulk_modulus_by_the_RPA_in_GPa": "17 (Reuss's bound; only a stand-in for this quantity)"}, "structure": {"cell": {"a": 8.452, "c": 14.983}, "sites": [["Cs", "4a", 0, 0, 0.25], ["Pb", "8h", 0.1653, 0.6653, 0], ["Br", "4c", 0, 0, 0], ["Br", "16l", 0.1527, 0.6527, 0.3691]], "relaxed_in": "r²SCAN+rVV10", "starting_structure": "a calculated one from the Materials Project"}, "notes_on_the_results": {"notes": ["VASP calculated the energy by the RPA, with exact exchange, on r²SCAN's orbitals, at 27.39, 30.27, 33.45, 36.97 and 40.86 Å³ per atom. The cell's shape changes as it does under a slight pressure in r²SCAN+rVV10. At each volume, r²SCAN+rVV10 relaxed the atoms.", "Bulk modulus by the RPA: 17 ± 3 GPa, at zero pressure and without vibrations. That is at 33.33 Å³ per atom, where its energy is least.", "From the same cells r²SCAN+rVV10 gives 17 GPa, at its own 33.45 Å³ per atom.", "Both methods' values here are for a cell whose shape is free, which is Reuss's bound. This crystal yields unevenly, so in r²SCAN+rVV10 Hill's mean, which a ground state's stiffness gives, is about 10% higher. That difference comes from the definition, and not from the method.", "At those volumes the RPA's energy lies 96, 19, 0, 16 and 52 meV per atom above the lowest of them, and r²SCAN+rVV10's figures are 104, 21, 0, 15 and 52.", "r²SCAN+rVV10's curve is scaled and tilted to fit the RPA's energies, which scatter about it by 0.6 meV per atom. The symmetry is kept, so nothing here tests whether the crystal is stable."], "on_the_method": {"uncertainty_of_the_calculation": {"bulk modulus": "2.4 GPa"}}}, "run_times": {"this_calculation": ["Our DFT code, r²SCAN+rVV10 relaxation in a fixed cell, 7 runs (16 atoms, 75 k-points): from 6 s (1 step) to 13 s (4 steps) on 16 vCPUs, summing to 71 s."]}}